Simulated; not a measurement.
{"material": "amorphous Ge₁₃Se₄₇Te₃₀S₁₀", "family": "selector and phase-change alloys", "design": {"base": "Se", "second": "Ge", "second_percent": 13, "third": "S", "third_percent": 10, "fourth": "Te", "fourth_percent": 30}, "nominal_atomic_percent": {"Ge": 13.0, "S": 10.0, "Se": 47.0, "Te": 30.0}, "method": "One cell of this glass, which learned potentials quenched from the melt and DFT then relaxed. One cell's values scatter about the glass's. The melts were cooled under a load, which was chosen to bring six trial glasses near their measured densities. So fast a quench leaves more disorder than a real glass has, and the composition may really crystallise or unmix. VASP then calculated the cells in r²SCAN+rVV10 at one k-point, without spin. A cell counts as relaxed if no force is over 0.15 eV/Å. A learned potential proposes how the ions follow a strain or a field, and directions in which it slides are pinned. That can leave one cell's modulus a fifth too high. The moduli are Voigt's averages, an upper bound. Neighbours are counted within 0.4 Å of the sum of their covalent radii but not across four-membered rings, and their means are over the atoms. The mean bond length averages each kind of bond's median. The formation energy is from the elements' crystals and molecules, whose runs had their own cutoff and k-meshes, with no correction. The electrons' responses are plain r²SCAN's. The spectrum is of independent electrons on a finer mesh, with the empty bands raised by HSE06's shift. Tauc's line is fitted where α is 100,000 to 400,000 per cm. The index is at 1550 nm, from that spectrum alone. The index leaves out the defects' absorption, below the Tauc gap or under 0.25 eV in r²SCAN. A nearly gapless cell's index can be a fifth from the others'.", "check_against_measurements": {"summary": "Against measurements on chalcogenide films and glasses, this method's mean error, and its root-mean-square error in a change, were: density 3% low and 4% (32 cases, and 1 with no value); Young's modulus 14% low and 20% (32 cases); index 7% high and 11% (18 cases); dielectric constant κ 4% high and 24% (8 cases, and 2 with no value); Tauc gap 22% low and 29% (27 cases). Over amorphous materials of all sorts, they were 1% high and 2% for 50 bond lengths, and 1% high and 13% for 53 coordination numbers. Between like materials the Tauc gap did no better than predicting no change. There were too few cases to judge dielectric constant κ. No formation energy or thermal conductivity was compared.", "properties": {"density": {"bar": "met", "least_change_taken_as_resolved": "10%"}, "Young's modulus": {"bar": "missed, with an error in a change of 20%, against a bar of 13% and 44% for predicting no change", "least_change_taken_as_resolved": "22%"}, "refractive index": {"bar": "missed, with an error in a change of 11%, against a bar of 3.5% and 22% for predicting no change", "least_change_taken_as_resolved": "13%"}, "mean bond length": {"bar": "missed, with an error in a change of 2.7% among films, against a bar of 2% and 22% for predicting no change", "least_change_taken_as_resolved": "4%"}, "mean coordination number": {"bar": "missed, with an error in a change of 13% (15% among films), against a bar of 10% and 69% for predicting no change", "least_change_taken_as_resolved": "17%"}}, "failed": {"Tauc gap, between like materials": "an error in a change of 29%, against a bar of 9% and 24% for predicting no change"}}, "atoms_in_the_cell": {"Ge": 13, "S": 10, "Se": 47, "Te": 30}, "density_g_per_cm3": 4.636, "youngs_modulus_gpa": 16.365, "mean_coordination": 2.3, "mean_bond_length_angstrom": 2.477, "formation_energy_ev_per_atom": -0.023, "bulk_modulus_gpa": 12.634, "shear_modulus_gpa": 6.372, "failures": [], "structure_from_the_learned_potential": {"cubic_cell_side_angstrom": 14.734, "positions_angstrom": {"Ge": [[10.546, 9.207, 12.131], [9.866, 1.519, 9.126], [5.499, 2.691, 2.315], [9.984, 3.034, 6.146], [6.074, 6.382, 3.551], [0.703, 7.041, 3.399], [7.657, 7.259, 11.048], [8.502, 3.861, 3.474], [13.056, 12.376, 12.55], [7.732, 3.76, 10.816], [11.773, 8.489, 8.931], [12.748, 7.419, 5.956], [7.946, 0.204, 11.92]], "S": [[9.082, 5.535, 10.85], [12.33, 0.286, 3.967], [13.019, 9.535, 5.323], [11.021, 11.357, 12.623], [6.28, 7.413, 9.259], [4.633, 0.71, 2.928], [1.48, 3.743, 1.865], [7.862, 2.52, 8.974], [7.696, 2.355, 2.032], [13.432, 7.287, 8.052]], "Se": [[8.215, 13.732, 13.963], [11.572, 3.068, 9.584], [2.792, 8.576, 13.746], [12.143, 7.766, 11.168], [12.534, 9.207, 3.147], [12.059, 8.151, 0.201], [4.87, 4.279, 3.983], [13.687, 13.632, 10.604], [2.802, 0.849, 10.334], [9.701, 7.945, 7.836], [3.952, 9.726, 11.954], [8.046, 2.457, 12.758], [12.488, 14.121, 14.117], [5.776, 12.217, 1.65], [13.715, 2.602, 6.529], [8.2, 5.993, 2.532], [5.239, 11.197, 9.011], [10.958, 4.549, 7.742], [0.285, 3.825, 11.318], [1.463, 3.599, 9.19], [7.022, 10.273, 7.772], [2.617, 7.524, 4.71], [5.44, 4.198, 11.252], [10.209, 0.781, 6.902], [3.048, 12.234, 3.961], [9.804, 8.22, 14.148], [1.975, 8.746, 8.421], [12.058, 10.875, 8.861], [13.893, 5.792, 4.721], [14.568, 13.318, 5.96], [0.683, 2.522, 4.902], [10.424, 6.812, 5.846], [10.807, 3.32, 3.882], [1.014, 5.821, 1.36], [8.784, 9.317, 10.524], [4.49, 3.663, 0.396], [6.157, 7.557, 5.49], [7.71, 3.568, 5.681], [6.631, 7.263, 13.148], [11.005, 4.365, 0.121], [14.486, 10.874, 13.74], [9.955, 14.435, 10.646], [6.117, 14.016, 10.89], [4.607, 1.155, 8.762], [8.325, 12.313, 7.865], [0.043, 9.096, 2.353], [4.886, 7.254, 1.645]], "Te": [[3.538, 2.55, 6.923], [1.974, 11.85, 0.03], [10.721, 12.432, 1.611], [4.358, 5.999, 9.762], [3.015, 13.089, 10.883], [0.869, 7.426, 12.553], [11.91, 1.432, 12.66], [6.144, 9.854, 13.264], [7.278, 10.142, 1.797], [3.274, 10.733, 7.435], [1.851, 14.408, 4.879], [1.274, 14.218, 1.191], [14.238, 2.442, 2.51], [4.703, 5.131, 7.063], [13.069, 12.695, 3.891], [9.259, 10.979, 3.501], [10.335, 0.263, 2.509], [2.198, 4.836, 12.583], [5.33, 12.22, 5.097], [5.738, 12.997, 13.885], [3.731, 2.009, 13.281], [6.088, 0.154, 4.836], [0.317, 1.463, 8.353], [0.846, 12.457, 9.253], [1.114, 1.025, 13.629], [11.78, 6.111, 1.733], [13.317, 3.256, 14.238], [10.56, 11.657, 6.931], [3.554, 9.017, 2.894], [0.85, 9.681, 10.569]]}}, "structure_relaxed_by_dft": {"cubic_cell_side_angstrom": 14.665, "positions_angstrom": {"Ge": [[10.546, 9.211, 12.051], [9.739, 1.512, 9.221], [5.426, 2.623, 2.391], [9.93, 2.944, 6.22], [6.115, 6.37, 3.435], [0.797, 7.02, 3.336], [7.658, 7.382, 10.937], [8.456, 3.752, 3.516], [13.139, 12.263, 12.485], [7.698, 3.856, 10.83], [11.77, 8.409, 8.854], [12.829, 7.308, 5.943], [7.956, 0.412, 12.11]], "S": [[9.049, 5.636, 10.739], [12.153, 0.197, 3.986], [13.109, 9.439, 5.363], [11.046, 11.37, 12.474], [6.261, 7.516, 9.155], [4.428, 0.724, 3.105], [1.41, 3.675, 1.824], [7.735, 2.509, 9.048], [7.601, 2.191, 2.136], [13.448, 7.159, 8.064]], "Se": [[8.136, 13.788, 14.099], [11.403, 3.086, 9.74], [2.905, 8.551, 13.506], [12.12, 7.721, 11.121], [12.588, 9.156, 3.189], [12.04, 8.17, 0.211], [4.887, 4.311, 3.979], [13.757, 13.451, 10.501], [2.705, 0.843, 10.242], [9.728, 7.879, 7.701], [3.892, 9.715, 11.61], [8.253, 2.699, 12.811], [12.613, 13.969, 14.095], [5.648, 12.224, 1.654], [13.515, 2.734, 6.396], [8.22, 5.838, 2.441], [5.301, 11.215, 8.969], [10.967, 4.459, 7.783], [0.135, 3.767, 11.357], [1.286, 3.53, 9.14], [7.044, 10.25, 7.666], [2.714, 7.491, 4.636], [5.391, 4.264, 11.229], [10.148, 0.714, 7.028], [2.882, 12.04, 4.052], [9.779, 8.246, 14.073], [2.188, 8.587, 8.345], [12.082, 10.781, 8.742], [13.968, 5.706, 4.669], [14.356, 13.259, 6.04], [0.63, 2.39, 4.85], [10.517, 6.713, 5.766], [10.748, 3.198, 3.954], [1.04, 5.779, 1.302], [8.814, 9.422, 10.434], [4.359, 3.588, 0.49], [6.239, 7.634, 5.306], [7.672, 3.571, 5.748], [6.643, 7.424, 13.045], [10.969, 4.335, 0.209], [14.419, 10.723, 13.764], [9.837, 14.361, 10.756], [6.005, 14.532, 11.085], [4.152, 0.901, 8.277], [8.367, 12.26, 7.692], [0.164, 9.112, 2.342], [4.865, 7.132, 1.517]], "Te": [[3.211, 2.766, 6.864], [2.021, 11.712, 14.592], [10.753, 12.178, 1.607], [4.355, 6.136, 9.751], [3.144, 13.043, 10.837], [0.863, 7.414, 12.465], [11.769, 1.312, 12.751], [6.022, 9.984, 13.048], [7.153, 10.139, 1.581], [3.401, 10.691, 7.3], [1.698, 14.27, 4.884], [1.331, 14.058, 1.136], [14.07, 2.427, 2.462], [4.706, 5.133, 7.118], [12.915, 12.547, 3.938], [9.133, 10.74, 3.365], [10.253, 0.081, 2.412], [2.128, 4.827, 12.464], [5.232, 12.045, 5.072], [5.622, 13.158, 13.883], [3.78, 1.954, 13.253], [5.807, 0.133, 5.041], [14.628, 1.529, 8.299], [1.039, 12.314, 9.169], [1.164, 1.038, 13.577], [11.773, 6.138, 1.75], [13.263, 3.218, 14.216], [10.604, 11.535, 6.768], [3.59, 8.952, 2.753], [0.852, 9.529, 10.346]]}}, "run_times": ["melt and quench on a learned NEP in LAMMPS, and an anneal on PET-MAD-S 1.6, 6 runs (100 atoms): 825 to 978 s each on 4 vCPUs (AMD EPYC).", "r²SCAN+rVV10 relaxation in VASP, 6 runs (100 atoms): 417 to 3,785 s each on 16 vCPUs (AMD EPYC, Intel Xeon).", "r²SCAN response to a field in VASP, with no result, 2 runs: 135 to 139 s each on 16 vCPUs (AMD EPYC).", "r²SCAN+rVV10 elastic constants in VASP, 6 runs (100 atoms): 1,241 to 1,828 s each on 16 vCPUs (AMD EPYC).", "HSE06 levels in VASP, 4 runs (100 atoms): 215 to 336 s each on 16 vCPUs (AMD EPYC, Intel Xeon).", "r²SCAN optical spectrum in VASP, 4 runs (100 atoms): 770 to 1,107 s each on 16 vCPUs (AMD EPYC).", "r²SCAN response to a field in VASP, 2 runs (100 atoms): 3,436 to 5,288 s each on 16 vCPUs (AMD EPYC).", "r²SCAN+rVV10 force constants in VASP, 2 runs (100 atoms): 890 to 982 s each on 16 vCPUs (AMD EPYC)."]}